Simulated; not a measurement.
{"formula": "TiNi2Cu", "space_group": "Pmmn", "property": "Bader charges", "method": {"name": "r²SCAN, with Bader's analysis of the density", "program": "our DFT code", "known_error": "In our tests on over 100 crystals, our DFT code's and VASP's mean charges of an element differed by 0.01 e in the median, and by about 0.3 e at most, in perchlorates, where our DFT code's match a calculation with all the electrons."}, "notes": ["A Bader charge is not an oxidation state: in a salt it's usually smaller, and in an alloy it also counts how the atoms share the space.", "Our own script averages the atoms' charges, and gives any maximum of the density on a bond between two like atoms of a non-metal or metalloid to those atoms.", "Electrons between the atoms, as in an electride, count as an atom's unless the density has a maximum there.", "The remaining notes are on the crystal's structure and ground state.", "A real form can lie above another if it is made at high pressure or temperature. DFT can also misrank two forms, as r²SCAN puts rutile above anatase, and hcp Co above bcc."], "values": {"mean_charges_e": {"Ti": 1.44, "Ni": -0.55, "Cu": -0.35}, "mean_basin_volumes_Å3": {"Ti": 9.2, "Ni": 12.9, "Cu": 12.2}}, "structure": {"origin_choice": 2, "cell": {"a": 4.19, "b": 5.14, "c": 4.382}, "sites": [["Ti", "2a", 0.25, 0.25, 0.1694], ["Ni", "4e", 0.25, 0.0012, 0.6737], ["Cu", "2b", 0.25, 0.75, 0.1918]], "relaxed_in": "r²SCAN", "starting_structure": "a calculated one from the Materials Project"}, "ground_state": {"method": "r²SCAN", "program": "our DFT code", "energy_above_hull_meV_per_atom": 23, "magnetic_order": "none"}, "notes_on_the_results": {"notes": ["The remaining notes are on the crystal's structure and ground state.", "Another structure of this formula, one from the Materials Project in space group I4/mmm, lies 14 meV per atom below the crystal."]}, "run_times": {"this_property": ["Our DFT code, r²SCAN single point with Bader charges (8 atoms, 896 k-points): 26 s on 4 vCPUs (AMD EPYC)."]}}